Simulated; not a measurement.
{"formula": "AlGeTe", "space_group": "R-3m", "property": "lattice thermal conductivity", "of": {"temperature_K": 300}, "method": {"name": "the phonons' Boltzmann equation with three-phonon, four-phonon and isotope scattering, and wave-like tunnelling between branches, on forces from r²SCAN+rVV10", "program": "The DFT code, phono3py 4.13 and FourPhonon 1.3, with our own scripts for the force constants", "known_error": "In our test of r²SCAN+rVV10 near 300 K on 14 crystals of layers or chains, and none of molecules, it was typically a factor of 1.4 from the measured value, and mostly too high."}, "notes": ["The conductivity is a mean over directions, for the perfect lattice as it is at 0 K, whether or not that survives to this temperature.", "The force constants were fitted to the forces in 124 randomly displaced supercells, with Born charges found by perturbation theory with r²SCAN.", "Across weak bonds the value is the least sure: in three layered crystals, other random supercells moved it by 11 to 24%, and the ratio of the best direction to the worst by up to 37%.", "The strongest bonds set the cubic forces' share, which says little of a loosely held atom.", "The carriers' medians are weighted by the heat that each mode carries, and that of the free path needn't be the product of the other two. These medians follow whichever modes still carry the heat, so more scattering can raise them.", "The carriers' speed along a direction is only its part that way, and the figures that name no direction are of the mean.", "Branches are counted from the lowest at each wavevector.", "The phonons' mesh has 2,025 wavevectors, and a listed mode's share of the heat is that of all its equivalent wavevectors together. The modes nearest Γ also stand for the longer waves that the mesh misses, so their shares, and those of the lowest frequencies, depend on the mesh.", "The grains' walls are taken to scatter every phonon. The values by axis within one grain include tunnelling.", "The crystal is taken as perfectly ordered, and any mixing of its elements on one kind of site, as in a solid solution, would usually lower the conductivity, and greatly if their masses differ widely.", "Wavevectors q are in the reciprocal axes of the conventional cell.", "The values leave out spin–orbit coupling.", "The remaining notes are on the crystal's structure and ground state.", "Without spin–orbit coupling, a narrow gap in r²SCAN+rVV10 of a compound of Sb, Te, Hg or Tl can be too wide as well as too narrow."], "caution": "Some of these results are doubtful; see the notes after them.", "structure": {"cell": {"a": 4.055, "c": 35.526}, "sites": [["Al", "6c", 0, 0, 0.2472], ["Ge", "6c", 0, 0, 0.1782], ["Te", "6c", 0, 0, 0.3839]], "relaxed_in": "r²SCAN+rVV10", "starting_structure": "a calculated one, made by putting other elements into a structure from the Materials Project or the Crystallography Open Database and relaxing it with the learned potential PET-OMat"}, "values": {"conductivity_W_per_m_K": 19, "conductivity_by_axis_W_per_m_K": {"a": 28, "b": 28, "c": 2.0}, "isotopically_pure_conductivity_W_per_m_K": 22, "conductivity_in_100_nm_grains_W_per_m_K": 8.5, "conductivity_by_axis_within_one_100_nm_grain_W_per_m_K": {"a": 12, "b": 12, "c": 0.82}, "frequency_below_which_heat_is_carried_in_100_nm_grains_cm-1": {"50%": 74, "90%": 120}, "percent_of_heat_by_the_lowest_three_branches_in_100_nm_grains": 41, "lattice_thermal_diffusivity_mm2_per_s": 14, "isochoric_heat_capacity_MJ_per_m3_K": 1.35, "heat_carriers": {"median_free_path_nm": 98, "median_speed_km_per_s": 2.0, "median_lifetime_ps": 50, "percent_of_heat_capacity_that_carries_half_the_heat": 3.0}, "heat_carriers_along_the_best_direction": {"median_speed_km_per_s": 1.6, "median_lifetime_ps": 49, "percent_of_heat_capacity_that_carries_half_the_heat": 2.2}, "heat_carriers_along_the_worst_direction": {"median_speed_km_per_s": 0.93, "median_lifetime_ps": 94, "percent_of_heat_capacity_that_carries_half_the_heat": 0.18}, "frequency_below_which_heat_is_carried_cm-1": {"50%": 53, "90%": 97}, "percent_of_heat_by_frequency_cm-1": {"0 to 20": 10, "20 to 40": 27, "40 to 60": 18, "60 to 80": 19, "80 to 100": 17, "100 to 120": 4, "120 to 140": 2, "over 140": 4}, "percent_of_heat_by_branch": {"1": 13, "2": 24, "3": 23, "4": 9, "5": 8, "6": 9, "7 to 18": 14}, "modes_that_carry_the_most_heat": [{"branch": 3, "at": "q = (1/15, 0, 0)", "equivalent_wavevectors": 6, "frequency_cm-1": 28, "speed_km_per_s": 4.3, "lifetime_ps": 290, "percent_of_heat": 4.8}, {"branch": 3, "at": "q = (1/15, 0, 1/3)", "equivalent_wavevectors": 6, "frequency_cm-1": 28, "speed_km_per_s": 4.2, "lifetime_ps": 250, "percent_of_heat": 3.4}, {"branch": 2, "at": "q = (1/15, 0, 0)", "equivalent_wavevectors": 6, "frequency_cm-1": 17, "speed_km_per_s": 2.6, "lifetime_ps": 460, "percent_of_heat": 2.8}, {"branch": 3, "at": "q = (0, 1/15, 1/3)", "equivalent_wavevectors": 6, "frequency_cm-1": 29, "speed_km_per_s": 4.2, "lifetime_ps": 160, "percent_of_heat": 2.2}, {"branch": 2, "at": "q = (0, 1/15, 1/3)", "equivalent_wavevectors": 6, "frequency_cm-1": 17, "speed_km_per_s": 2.5, "lifetime_ps": 450, "percent_of_heat": 2.1}, {"branch": 2, "at": "q = (1/15, 0, 1/3)", "equivalent_wavevectors": 6, "frequency_cm-1": 18, "speed_km_per_s": 2.5, "lifetime_ps": 280, "percent_of_heat": 1.4}, {"branch": 2, "at": "q = (1/15, 1/15, 1/3)", "equivalent_wavevectors": 12, "frequency_cm-1": 31, "speed_km_per_s": 2.9, "lifetime_ps": 150, "percent_of_heat": 1.3}, {"branch": 3, "at": "q = (1/15, 0, 2/3)", "equivalent_wavevectors": 6, "frequency_cm-1": 30, "speed_km_per_s": 3.9, "lifetime_ps": 130, "percent_of_heat": 1.1}], "heat_capacity_weighted_anharmonic_linewidth_percent_of_frequency": 0.4, "cubic_forces_at_classical_thermal_displacements_percent_of_harmonic": 16, "four_phonon_percent_of_heat_carrying_phonons_scattering": 10, "tunnelling_percent_of_conductivity": 0}, "ground_state": {"method": "r²SCAN+rVV10", "program": "dft", "energy_above_hull_meV_per_atom": 0, "magnetic_order": "none"}, "notes_on_the_results": {"notes": ["The conductivity would be 12% higher without four-phonon scattering, and 10% lower in the relaxation-time approximation.", "Our own correction for the longest sound waves, which phono3py's mesh samples poorly, gives 9% of the conductivity.", "By the fitted force constants, the lowest optical mode at Γ is 45 cm⁻¹, moving the atoms mostly perpendicular to c, with 85% of its kinetic energy on Te and 15% on Al; and the lowest mode of the waves that double the cell, at q = (0, 0, 3/2), is 16 cm⁻¹, moving the atoms mostly perpendicular to c, with 52% of its kinetic energy on Te, 36% on Ge and 11% on Al. Under 40 cm⁻¹ the fit can be off by tens of cm⁻¹, and can hide a weak instability. A mode can be low because its atoms are heavy, so these shares needn't show which atom is held most loosely.", "A separate calculation of its harmonic spectrum, by frozen waves, found no imaginary mode at its own wavevectors."]}, "run_times": {"this_property": ["Drawing of randomly displaced supercells: 1 s on 4 vCPUs (AMD EPYC).", "r²SCAN+rVV10 single point, 96 runs: from 7 s (24 atoms, 12 k-points) to 20 s (30 atoms, 24 k-points) on 16 vCPUs (AMD EPYC), summing to 17 min.", "r²SCAN+rVV10 single point, 32 runs: from 14 s (24 atoms, 2×2×2 k-mesh) to 19 s (18 atoms, 18 k-points) on 4 vCPUs (AMD EPYC), summing to 8.7 min.", "r²SCAN DFPT permittivity and Born charges with their ground state (6 atoms, 128 k-points, 432-point k-mesh for the density and further k-points of its own for the field's response): 89 s on 4 vCPUs (AMD EPYC 9R45).", "phono3py and FourPhonon, phonon Boltzmann transport with three-phonon scattering and randomly sampled four-phonon processes, after a fit of force constants to given forces (6 atoms, 2,025 three-phonon q-points): 5.2 min on 16 vCPUs (AMD EPYC).", "Together these used 6.5 vCPU-hours."]}}